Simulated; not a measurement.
{"formula": "Cu4ScS4", "space_group": "I-42m", "property": "electric field gradients and quadrupole couplings", "method": {"name": "r²SCAN", "program": "dft", "known_error": "In our tests on 74 crystals, 83 quadrupole couplings of various elements lay typically 10% from the measured ones, and within 25% four times in five, though small ones can be far off."}, "notes": ["The gradients are for atoms at rest. Vzz is the tensor's principal value of largest size. A coupling is the size of eQVzz/h, for the isotope's tabulated quadrupole moment Q (Stone, IAEA, INDC(NDS)-0833, 2021). A site's number counts its element's sites in the structure's order."], "caution": "Some of these results are doubtful; see the notes after them.", "values": {"sites": {"Cu1": {"Vzz_1e21_V_per_m2": 1.48, "asymmetry": 0.04, "Vzz_axis": "at right angles to c", "isotope": "63Cu", "quadrupole_coupling_size_MHz": 7.9, "highest_NQR_line_MHz": 3.95}, "Cu2": {"Vzz_1e21_V_per_m2": -1.75, "asymmetry": 0.06, "Vzz_axis": "at right angles to c", "isotope": "63Cu", "quadrupole_coupling_size_MHz": 9.33, "highest_NQR_line_MHz": 4.67}, "Sc": {"Vzz_1e21_V_per_m2": 0.34, "asymmetry": 0.0, "isotope": "45Sc", "quadrupole_coupling_size_MHz": 1.81, "highest_NQR_line_MHz": 0.389}, "S": {"Vzz_1e21_V_per_m2": -2.51, "asymmetry": 0.04, "isotope": "33S", "quadrupole_coupling_size_MHz": 4.21, "highest_NQR_line_MHz": 2.11}}}, "structure": {"cell": {"a": 5.469, "c": 10.747}, "sites": [["Cu", "4c", 0, 0.5, 0], ["Cu", "4e", 0, 0, 0.2566], ["Sc", "2a", 0, 0, 0], ["S", "8i", 0.2457, 0.2457, 0.372]], "relaxed_in": "r²SCAN", "starting_structure": "a calculated one from the Alexandria database"}, "ground_state": {"method": "r²SCAN", "program": "dft", "energy_above_hull_meV_per_atom": 118, "magnetic_order": "none"}, "notes_on_the_results": {"notes": ["By Löwdin's projections, Cu1's d orbitals hold 9.72 electrons, and dxy + dx²−y² − (dxz + dyz)/2 − dz² is +0.04, with z along the axis of Vzz; Cu2's d orbitals hold 9.72 electrons, and dxy + dx²−y² − (dxz + dyz)/2 − dz² is 0.00, with z along the axis of Vzz. These counts move charge from anions to cations, so they compare only between sites with like neighbours, and to about 0.03 electron. A positive imbalance makes Vzz more positive, but uneven p orbitals, which aren't counted, often outweigh it.", "At Sc and S, a coarser mesh of k-points may change the gradient by up to a quarter, or by 0.04 × 10²¹ V/m² where it is small."]}, "run_times": {"this_property": ["r²SCAN single point with electric field gradients (9 atoms, 15×15×15 k-mesh): 14 s on 16 vCPUs (AMD EPYC).", "r²SCAN single point with electric field gradients (9 atoms, 1,152 k-points): 50 s on 4 vCPUs (Intel Xeon).", "r²SCAN single point (9 atoms, 600 k-points): 49 s on 4 vCPUs (Intel Xeon).", "Together these used 10 vCPU-minutes."]}}